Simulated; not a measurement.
{"formula": "Sc0.75Ta0.25CoGe", "space_group": "Pnma", "property": "random alloy", "of": {"alloy": "Sc1-xTaxCoGe", "x": 0.25}, "method": {"name": "r²SCAN on a special quasirandom cell of 48 atoms, at 0 K and without the entropy of mixing", "program": "The DFT code, and icet 4.0 for the arrangement", "known_error": "We have no test on such alloys, and in our tests on eight alloys of two metals, the mixing energy missed the measured or fitted one by 17 meV per atom on average, and by 48 in Cu–Au."}, "notes": ["The cell's spins were started in the antiferromagnetic order that was found for ScCoGe. No other start was tried, so a lower state may exist, and a real alloy's spins may be disordered. The mixing energy is taken from each end member's own lowest state, which for TaCoGe has no moments.", "In our tests on metals, r²SCAN made strong magnets' moments 14% too large on average, and gave moments to many that have no magnetic order, which can also shift a mixing energy.", "The cell holds only 4 Ta atoms, so it is a rough stand-in for a random alloy.", "r²SCAN puts the magnetic metals Cr, Fe and Co too low in energy beside many of their compounds, so one that has been made can seem unstable, most of all where that element is among its competing phases. In our tests, the formation energies of CoSb, Co₂P, Zr₂Co, HfCo₂, FeGe, FeSi and Cr₃Si lay about 0.1 to 0.2 eV per atom above measured ones, but those of Pt's alloys with Cr or Fe (CrPt₃, FePt, FePt₃ and Fe₃Pt) lay about as far below."], "values": {"mixing_energy_meV_per_atom": 14.0, "interaction_parameter_eV_per_shared_site": 0.225, "formation_energy_eV_per_atom": -0.591, "net_spin_moment_μB_per_atom": null, "mean_sizes_of_spin_moments_in_atomic_spheres_μB": {"Co": 0.98}, "density_g_per_cm3": 7.77, "volume_Å3_per_atom": 14.99, "volume_above_vegards_law_percent": 0.0}, "structure": {"cell": {"a": 6.424, "b": 4.032, "c": 6.946}, "sites": [[{"Sc": 0.75, "Ta": 0.25}, "4c", 0.0067, 0.25, 0.2052], ["Co", "4c", 0.3457, 0.25, 0.9357], ["Ge", "4c", 0.2194, 0.25, 0.6048]], "relaxed_in": "r²SCAN", "starting_structure": "one between the relaxed ScCoGe and TaCoGe, both begun in the structure of ScCoGe, which is a calculated one from the Materials Project"}, "ground_state": {"method": "r²SCAN", "program": "dft", "energy_above_hull_meV_per_atom": 42}, "notes_on_the_results": {"notes": ["Among measured and predicted phases the hull is of ScCoGe (Pnma) and TaCoGe (F-43m), and lies 28 meV per atom below the end members in this structure, from which the mixing energy is taken.", "The mixing energy takes the end members on the cell's own k-points, and would be 14.0 meV per atom with them on their usual meshes. In our tests on small cells of metals, the k-points left errors of up to 4 meV per atom in the mixing energy.", "Of its spins, 4 of the 16 on Co ended reversed.", "The structure is the supercell's average, in ScCoGe's symmetry, and the atoms lie up to 0.09 Å from its sites. A learned potential took the relaxation's first steps, and DFT finished it.", "The formation energy is relative to hcp Sc (ferromagnetic in r²SCAN, unlike the real metal; the moments lower that metal by about 40 meV per Sc atom), bcc Ta, ferromagnetic fcc Co (lower in r²SCAN than its usual form) and diamond Ge.", "The cell's net moment of 0.01 μB per atom doesn't count as a value, since it may depend on this one arrangement, and on how its spins were started."]}, "run_times": {"this_property": ["r²SCAN single point, 4 runs (12 atoms): from 13 s (240 k-points, light settings) to 2.2 min (504 k-points, spin-polarised) on 4 vCPUs, summing to 3.0 min.", "r²SCAN single point, 17 runs (spin-polarised): from 8 s (12 atoms, 252 k-points, light settings) to 47 s (24 atoms, 5×5×5 k-mesh, light settings) on 16 vCPUs, summing to 6.9 min.", "r²SCAN relaxation (12 atoms, 224 k-points, spin-polarised, 6 steps): 55 s on 4 vCPUs (Intel Xeon 6975P-C).", "r²SCAN relaxation (12 atoms, 224 k-points, spin-polarised, 6 steps): 6 s on one H100 GPU.", "r²SCAN relaxation, 3 runs (spin-polarised, 6 steps): from 25 s (12 atoms, 224 k-points) to 46 s (24 atoms, 120 k-points) on 16 vCPUs (AMD EPYC), summing to 99 s.", "r²SCAN single point, 3 runs (spin-polarised, light settings): from 39 s (24 atoms, 126 k-points) to 2.2 min (12 atoms, 240 k-points) on 16 vCPUs (AMD EPYC), summing to 3.7 min.", "r²SCAN single point with band energies, 2 runs (24 atoms, 240 k-points, spin-polarised): 84 s (bands at 66 k-points) and 2.3 min (bands at 198 k-points) on 16 vCPUs (AMD EPYC).", "The learned potential PET-OMat, first guess at the structure, which DFT may not use (12 atoms): 7 s on 4 vCPUs (Intel Xeon).", "r²SCAN single point, 5 runs (12 atoms): from 20 s (280 k-points, light settings) to 49 s (540 k-points) on 4 vCPUs (Intel Xeon), summing to 2.3 min.", "r²SCAN single point, 11 runs: from 4 s (12 atoms, 280 k-points, spin-polarised, light settings) to 5.0 min (48 atoms, 150 k-points, spin-polarised) on 16 vCPUs, summing to 11 min.", "r²SCAN relaxation, 4 runs: from 7 s (12 atoms, 224 k-points, 6 steps) to 14 min (48 atoms, 4×4×4 k-mesh, spin-polarised, 7 steps) on 16 vCPUs, summing to 15 min.", "r²SCAN relaxation (12 atoms, 90 k-points, 2 steps): 17 s on 4 vCPUs (Intel Xeon).", "r²SCAN single point with band energies, 2 runs (12 atoms, 280 k-points): 14 s (bands at 741 k-points) and 15 s (bands at 246 k-points) on 16 vCPUs.", "r²SCAN single point with band energies, 2 runs (12 atoms, 280 k-points): 40 s (bands at 10 k-points) and 42 s (bands at 21 k-points) on 4 vCPUs (Intel Xeon).", "The learned potential PET-OMat, relaxations of the shaken end members, with the choice of their supercell (48 atoms): 28 s on 4 vCPUs (Intel Xeon).", "icet and the learned potential PET-OMat, search for a special quasirandom structure, and its relaxation to start DFT from (48 atoms): 27 s on 4 vCPUs (Intel Xeon).", "Together these used 12 vCPU-hours and 6 s of an H100.", "Its runs, timed or not, include those on its pure end members."]}}